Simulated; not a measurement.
{"formula": "Zr2Ir6B", "space_group": "Fm-3m", "property": "surface energy and work function", "of": {"face": "(1 0 0)", "terminations": ["Ir4B, with Zr2Ir2 at 2.02 Å beneath it as cut", "Zr2Ir2, with Ir4B at 2.02 Å beneath it as cut"]}, "method": {"name": "r²SCAN on a slab", "program": "dft", "known_error": "In our r²SCAN tests, work functions were 0.2 eV too low on average and up to 0.7 (37 faces of 16 crystals), and five elements' mean surface energies within 21% of measurement; compounds' are untested."}, "notes": ["The surface stress is rough: in our test on one face of a metal, it went from 0.8 to 1.9 N/m with the mesh and the thickness.", "The cut breaks 24.6 Ir–Ir (2.76 to 2.95 Å), 24.6 Zr–Ir (2.85 Å) and 3.1 Ir–B (2.08 Å) bonds per nm², for the two new faces together.", "The slab's two sides differ, so its energy and stress are their means, and any pair of numbers is in the order of the terminations.", "The slab is bare and stoichiometric. A learned potential (PET-OMat) chose its cut and starting positions, from which r²SCAN relaxed it, with its middle held. A reconstruction may have been missed, and no other thickness was tried.", "The values leave out spin–orbit coupling."], "structure": {"cell": {"a": 8.072}, "sites": [["Zr", "8c", 0.25, 0.25, 0.25], ["Ir", "24e", 0.258, 0, 0], ["B", "4a", 0, 0, 0]], "relaxed_in": "r²SCAN", "starting_structure": "a calculated one from the Materials Project", "slab": {"atoms": 27, "thickness_A": 12.1, "surface_cell": {"a": 5.71, "b": 5.71, "gamma": 90.0}}}, "values": {"mean_surface_energy_J_per_m2": 2.98, "work_function_eV": [5.23, 4.61], "mean_tensile_surface_stress_averaged_over_directions_N_per_m": 3.7, "outer_atoms_move_out_from_slab_middle_A": [{"Ir": -0.11, "B": 0.19}, {"Ir": -0.06, "Zr": 0.0}]}, "ground_state": {"method": "r²SCAN", "program": "dft", "energy_above_hull_meV_per_atom": 0, "magnetic_order": "none"}, "run_times": {"this_property": ["The learned potential PET-OMat, first guess at the structure, which DFT may not use (9 atoms): 9 s on 4 vCPUs (AMD EPYC).", "The learned potential PET-OMat, screening and relaxations of candidate slabs, 3 runs (at most 112 atoms): from 25 s (1 face) to 61 s (7 faces) on 16 vCPUs, summing to 2.1 min.", "r²SCAN relaxation in a fixed cell, 3 runs (cell with vacuum): from 15 s (27 atoms, 49 k-points, 4 steps) to 32 s (36 atoms, 35 k-points, 5 steps) on 16 vCPUs (AMD EPYC), summing to 74 s.", "r²SCAN single point, 3 runs (cell with vacuum): from 17 s (27 atoms, 100 k-points) to 36 s (36 atoms, 70 k-points) on 16 vCPUs (AMD EPYC), summing to 86 s.", "r²SCAN single point, 3 runs (9 atoms): from 52 s (1,400 k-points) to 1.9 min (1,610 k-points) on 4 vCPUs (AMD EPYC), summing to 3.9 min.", "Together these used 92 vCPU-minutes.", "These runs were for 3 cuts of its faces together."]}}